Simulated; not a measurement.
{"formula": "Co2FeGe", "space_group": "Fm-3m", "property": "cell", "units": {"volume": "Å³ per atom", "a": "Å"}, "notes": ["A calculated cell leaves out zero-point and thermal expansion, unless its method names them.", "The starting structure is a calculated one from the Materials Project, with 4 atoms in the primitive cell.", "Each ground state has the lowest of a few collinear magnetic orders, which needn't be the real crystal's.", "A method without structure_from relaxed the crystal itself. Its time sums all of its runs on this crystal, with any search of magnetic orders. A method with structure_from starts from that ground state, whose runs its time leaves out, and so does one with relaxed_again_from, which then relaxes the crystal by its own method. Runs on elements and free atoms, which many crystals share, are mostly left out too. Machines differ, so like runs' times can differ severalfold. K-points are counted before symmetry."], "calculated": {"learned potentials": [{"method": "MACE-MPA-0 (a learned potential that was trained on PBE), at its own relaxed structure and not DFT's", "program": "UPET 0.3.1; MACE 0.3.16; ASE 3.30", "calculation": "a look by learned potentials", "values": {"volume": 11.78}, "vCPU_hours": 0.42, "longest_run": "The learned potentials MACE-MPA-0, PET-MAD, PET-OMat and PET-OMATPES, relaxation in each (12 atoms): 38 s on 4 vCPUs (AMD EPYC)", "time_is_shared_with": ["PET-OMATPES", "PET-OMat"]}, {"method": "PET-OMat (a learned potential that was trained on PBE), at its own relaxed structure and not DFT's", "program": "UPET 0.3.1; MACE 0.3.16; ASE 3.30", "calculation": "a look by learned potentials", "values": {"volume": 11.79}, "vCPU_hours": 0.42, "longest_run": "The learned potentials MACE-MPA-0, PET-MAD, PET-OMat and PET-OMATPES, relaxation in each (12 atoms): 38 s on 4 vCPUs (AMD EPYC)", "time_is_shared_with": ["PET-OMATPES", "MACE-MPA-0"]}, {"method": "PET-OMATPES (a learned potential that was trained on r²SCAN), at its own relaxed structure and not DFT's", "program": "UPET 0.3.1; MACE 0.3.16; ASE 3.30", "calculation": "a look by learned potentials", "values": {"volume": 11.59}, "vCPU_hours": 0.42, "longest_run": "The learned potentials MACE-MPA-0, PET-MAD, PET-OMat and PET-OMATPES, relaxation in each (12 atoms): 38 s on 4 vCPUs (AMD EPYC)", "time_is_shared_with": ["PET-OMat", "MACE-MPA-0"]}], "the local density approximation": [{"method": "LDA", "program": "our DFT code", "values": {"volume": 10.85, "a": 5.579}, "magnetic_order": "ferromagnetic", "vCPU_hours": 0.39, "longest_run": "Our DFT code, LDA relaxation (16 atoms, 210 k-points, spin-polarised, 9 steps): 21 s on 16 vCPUs (Intel Xeon)"}], "GGAs": [{"method": "AM05", "program": "VASP 6.6.1", "values": {"volume": 11.21, "a": 5.64}, "magnetic_order": "ferromagnetic"}, {"method": "BLYP", "program": "our DFT code", "values": {"volume": 12.42, "a": 5.835}, "magnetic_order": "ferromagnetic", "vCPU_hours": 0.39, "longest_run": "Our DFT code, BLYP single point (4 atoms, 9×9×9 k-mesh, spin-polarised, light settings): 28 s on 4 vCPUs (Intel Xeon)"}, {"method": "PBE", "program": "VASP 6.6.1", "values": {"volume": 11.83, "a": 5.742}, "magnetic_order": "ferromagnetic"}, {"method": "PBE", "program": "our DFT code", "values": {"volume": 11.81, "a": 5.738}, "magnetic_order": "ferromagnetic", "vCPU_hours": 0.33, "longest_run": "Our DFT code, PBE relaxation (16 atoms, 210 k-points, spin-polarised, 8 steps): 16 s on 16 vCPUs (AMD EPYC)"}, {"method": "PBEsol", "program": "our DFT code", "values": {"volume": 11.28, "a": 5.651}, "magnetic_order": "ferromagnetic", "vCPU_hours": 0.32, "longest_run": "Our DFT code, PBEsol single point (8 atoms, 512 k-points, spin-polarised, light settings): 31 s on 4 vCPUs (Intel Xeon)"}, {"method": "PBEsol", "program": "VASP 6.6.1", "values": {"volume": 11.28, "a": 5.651}, "magnetic_order": "ferromagnetic"}, {"method": "revPBE", "program": "our DFT code", "values": {"volume": 12.06, "a": 5.778}, "magnetic_order": "ferromagnetic", "vCPU_hours": 0.3, "longest_run": "Our DFT code, revPBE single point (16 atoms, 216 k-points, spin-polarised, light settings): 18 s on 4 vCPUs (Intel Xeon)"}, {"method": "RPBE", "program": "our DFT code", "values": {"volume": 12.15, "a": 5.794}, "magnetic_order": "ferromagnetic", "vCPU_hours": 0.39, "longest_run": "Our DFT code, RPBE single point (8 atoms, 432 k-points, spin-polarised, light settings): 39 s on 4 vCPUs (AMD EPYC)"}], "GGAs with dispersion forces": [{"method": "BEEF-vdW", "program": "VASP 6.6.1", "values": {"volume": 12.01, "a": 5.771}, "magnetic_order": "ferromagnetic"}, {"method": "optB86b-vdW", "program": "VASP 6.6.1", "values": {"volume": 11.52, "a": 5.691}, "magnetic_order": "ferromagnetic"}, {"method": "optB88-vdW", "program": "VASP 6.6.1", "values": {"volume": 11.75, "a": 5.728}, "magnetic_order": "ferromagnetic"}, {"method": "PBE+D3", "program": "our DFT code", "values": {"volume": 11.44, "a": 5.678}, "magnetic_order": "ferromagnetic", "vCPU_hours": 0.29, "longest_run": "Our DFT code, PBE+D3 single point (8 atoms, 432 k-points, spin-polarised, light settings): 25 s on 4 vCPUs (Intel Xeon)"}, {"method": "rev-vdW-DF2", "program": "VASP 6.6.1", "values": {"volume": 11.55, "a": 5.696}, "magnetic_order": "ferromagnetic"}, {"method": "revPBE+D3", "program": "our DFT code", "values": {"volume": 11.33, "a": 5.66}, "magnetic_order": "ferromagnetic", "vCPU_hours": 0.34, "longest_run": "Our DFT code, revPBE+D3 single point (16 atoms, 256 k-points, spin-polarised, light settings): 24 s on 4 vCPUs (Intel Xeon)"}, {"method": "rVV10", "program": "VASP 6.6.1", "values": {"volume": 11.98, "a": 5.766}, "magnetic_order": "ferromagnetic"}, {"method": "vdW-DF-cx", "program": "VASP 6.6.1", "values": {"volume": 11.36, "a": 5.664}, "magnetic_order": "ferromagnetic"}, {"method": "vdW-DF2", "program": "VASP 6.6.1", "values": {"volume": 12.77, "a": 5.889}, "magnetic_order": "ferromagnetic"}, {"method": "vdW-DF3-opt2", "program": "VASP 6.6.1", "values": {"volume": 11.51, "a": 5.689}, "magnetic_order": "ferromagnetic"}], "meta-GGAs": [{"method": "LAK", "program": "VASP 6.6.1", "values": {"volume": 12.15, "a": 5.792}, "magnetic_order": "ferromagnetic"}, {"method": "MS2", "program": "VASP 6.6.1", "notes": ["In our tests on magnetic metals, MS2's runs in VASP on one structure settled in states up to 0.17 eV per atom apart."], "values": {"volume": 11.5, "a": 5.688}, "magnetic_order": "ferromagnetic"}, {"method": "OFR2", "program": "VASP 6.6.1", "values": {"volume": 11.41, "a": 5.672}, "magnetic_order": "ferromagnetic"}, {"method": "revTPSS", "program": "VASP 6.6.1", "values": {"volume": 11.34, "a": 5.66}, "magnetic_order": "ferromagnetic"}, {"method": "r²SCAN", "program": "our DFT code", "values": {"volume": 11.59, "a": 5.703}, "magnetic_order": "ferromagnetic", "vCPU_hours": 0.74, "H100_GPU_hours": 0.0013, "longest_run": "Our DFT code, r²SCAN single point (8 atoms, 432 k-points, spin-polarised, light settings): 4.7 min on 4 vCPUs (Intel Xeon)"}, {"method": "r²SCAN", "program": "VASP 6.6.1", "values": {"volume": 11.58, "a": 5.7}, "magnetic_order": "ferromagnetic"}, {"method": "r²SCAN", "program": "ABINIT 10.8.3", "values": {"volume": 11.64, "a": 5.711}, "magnetic_order": "ferromagnetic"}, {"method": "r²SCAN+D3", "program": "our DFT code", "values": {"volume": 11.44, "a": 5.678}, "magnetic_order": "ferromagnetic", "vCPU_hours": 0.75, "longest_run": "Our DFT code, r²SCAN+D3 single point (8 atoms, 432 k-points, spin-polarised, light settings): 1.9 min on 4 vCPUs (AMD EPYC)"}, {"method": "r²SCAN+D4", "program": "our DFT code", "values": {"volume": 11.5, "a": 5.688}, "magnetic_order": "ferromagnetic", "vCPU_hours": 0.56, "longest_run": "Our DFT code, r²SCAN+D4 single point (8 atoms, 432 k-points, spin-polarised, light settings): 1.8 min on 4 vCPUs (AMD EPYC)"}, {"method": "r²SCAN+rVV10", "program": "our DFT code", "values": {"volume": 11.49, "a": 5.686}, "magnetic_order": "ferromagnetic", "vCPU_hours": 0.58, "longest_run": "Our DFT code, r²SCAN+rVV10 single point (8 atoms, 432 k-points, spin-polarised, light settings): 65 s on 4 vCPUs (AMD EPYC)"}], "hybrid functionals": [{"method": "B3LYP", "program": "our DFT code", "values": {"volume": 12.12, "a": 5.789}, "magnetic_order": "ferromagnetic", "vCPU_hours": 8.8, "H100_GPU_hours": 0.0013, "longest_run": "Our DFT code, B3LYP relaxation (8 atoms, 256 k-points, spin-polarised, 6 steps): 11 min on 16 vCPUs (AMD EPYC)"}, {"method": "HSE06", "program": "our DFT code", "values": {"volume": 11.68, "a": 5.718}, "magnetic_order": "ferromagnetic", "vCPU_hours": 4.8, "H100_GPU_hours": 0.0013, "longest_run": "Our DFT code, HSE06 relaxation (8 atoms, 256 k-points, spin-polarised, 5 steps): 7.3 min on 16 vCPUs (AMD EPYC)"}, {"method": "HSE06+D3", "program": "our DFT code", "values": {"volume": 11.26, "a": 5.648}, "magnetic_order": "ferromagnetic", "vCPU_hours": 3.9, "longest_run": "Our DFT code, HSE06+D3 relaxation (8 atoms, 256 k-points, spin-polarised, 4 steps): 4.5 min on 16 vCPUs (AMD EPYC)"}, {"method": "HSEsol", "program": "our DFT code", "values": {"volume": 11.32, "a": 5.658}, "magnetic_order": "ferromagnetic", "vCPU_hours": 5.1, "H100_GPU_hours": 0.0013, "longest_run": "Our DFT code, HSEsol relaxation (8 atoms, 256 k-points, spin-polarised, 4 steps): 6.2 min on 16 vCPUs (AMD EPYC)"}, {"method": "PBE0", "program": "our DFT code", "values": {"volume": 11.66, "a": 5.715}, "magnetic_order": "ferromagnetic", "vCPU_hours": 7.8, "H100_GPU_hours": 0.0013, "longest_run": "Our DFT code, PBE0 relaxation (8 atoms, 256 k-points, spin-polarised, 5 steps): 11 min on 16 vCPUs (AMD EPYC)"}, {"method": "r²SCAN0", "program": "our DFT code", "values": {"volume": 11.55, "a": 5.696}, "magnetic_order": "ferromagnetic", "vCPU_hours": 9.4, "H100_GPU_hours": 0.0013, "longest_run": "Our DFT code, r²SCAN0 relaxation (8 atoms, 256 k-points, spin-polarised, 7 steps): 13 min on 16 vCPUs (AMD EPYC)"}, {"method": "r²SCANh", "program": "our DFT code", "values": {"volume": 11.55, "a": 5.696}, "magnetic_order": "ferromagnetic", "vCPU_hours": 5.0, "H100_GPU_hours": 0.0013, "longest_run": "Our DFT code, r²SCANh relaxation (8 atoms, 256 k-points, spin-polarised, 4 steps): 8.5 min on 16 vCPUs (Intel Xeon)"}]}, "without_a_value": [{"methods": ["PBE+U in our DFT code"], "why": "Our set-up doesn't run it: PBE+U's Hubbard U and elements' energies were fitted to oxides, and don't hold in an alloy."}, {"methods": ["SCAN in VASP"], "why": "Our set-up doesn't run it."}, {"methods": ["r²SCAN-L in VASP"], "why": "It gave no result. The electrons settled in another state when the bands were calculated."}]}